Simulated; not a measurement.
{"formula": "AcCrO4Cl", "space_group": "C2/m", "property": "spin–orbit splittings at the band edges", "method": {"name": "r²SCAN with spin–orbit coupling", "program": "dft", "known_error": "In our tests on 11 semiconductors with no atom heavier than tellurium, r²SCAN's split-off energies were typically 5% under the measured ones (in Carrier and Wei, arXiv:cond-mat/0403409), while its gaps are usually too narrow, and its spin splittings have had only one test against measurement (Sakano et al., arXiv:1205.3005)."}, "notes": ["The bands, and so the gap, were made self-consistent with spin–orbit coupling, with no atom moved.", "The crystal has an inversion, which with time reversal keeps every level twofold, so no band's spins are split.", "Coordinates of k are in the reciprocal axes of the conventional cell.", "The remaining notes are on the crystal's structure and ground state.", "The gap in r²SCAN is typically 20 to 30% too narrow, by our tests."], "values": {"r²SCAN_gap_without_the_coupling_eV": 2.16, "r²SCAN_gap_with_the_coupling_eV": 2.15, "valence_top_at": "Γ", "conduction_bottom_at": "zone-boundary point k = (0, 0, 0.5)", "valence_spin_splitting_meV": 0, "valence_spin_splitting_coefficient_α_eV_Å": 0, "conduction_spin_splitting_meV": 0, "conduction_spin_splitting_coefficient_α_eV_Å": 0}, "structure": {"cell": {"a": 10.525, "b": 7.62, "c": 6.998, "beta": 103.6}, "sites": [["Cr", "4i", 0.1358, 0, 0.258], ["Ac", "4i", 0.2729, 0, 0.8627], ["Cl", "4i", 0.4732, 0, 0.2384], ["O", "4i", 0.02, 0, 0.7604], ["O", "4i", 0.212, 0, 0.4876], ["O", "8j", 0.179, 0.1713, 0.1395]], "relaxed_in": "r²SCAN", "starting_structure": "a calculated one from the Alexandria database"}, "ground_state": {"method": "r²SCAN", "program": "dft", "energy_above_hull_meV_per_atom": 0, "magnetic_order": "none"}, "notes_on_the_results": {"notes": ["Without the coupling, neither edge is a threefold level that lies clear of the other bands, so no split-off energy is given."]}, "run_times": {"this_property": ["r²SCAN+SOC single point with band energies (14 atoms, 45 k-points, with a search for the band edges over many further k-points): 7.4 min on 16 vCPUs (Intel Xeon)."]}}